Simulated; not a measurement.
{"formula": "AgScO2", "space_group": "R-3m", "property": "quasiparticle band gap", "method": {"name": "G₀W₀ from r²SCAN with the DFT code's correction for the incomplete basis, without phonons or spin–orbit coupling, but for the values that name the coupling", "program": "The DFT code, with the basis correction from", "known_error": "In our tests on 29 compounds of Ag, G₀W₀ from r²SCAN with the basis correction and the self-energy's diagonal alone missed 16 measured band gaps by 0.2 eV on average (by 7% in the median) and by 0.4 at worst, and was too wide in 4 and too narrow in 12. It lay from 0.27 eV below to 0.70 eV above the 13 measured optical gaps, which excitons can lower, and differed from them by 9% in the median. Spin–orbit coupling was included in those tests."}, "notes": ["For the gap with spin–orbit coupling, each band edge is moved as the coupling moves it in r²SCAN.", "Excitons absorb light below this gap: by some tens of meV in a covalent semiconductor, by up to several tenths of an eV in an oxide, and by 1 to 4 eV where molecular ions or separate groups, such as NO₂⁻ or VO₄³⁻, hold them.", "Coordinates of k are in the reciprocal axes of the conventional cell."], "structure": {"cell": {"a": 3.204, "c": 18.604}, "sites": [["Ag", "3a", 0, 0, 0], ["Sc", "3b", 0, 0, 0.5], ["O", "6c", 0, 0, 0.1116]], "relaxed_in": "r²SCAN", "starting_structure": "a calculated one from the Materials Project"}, "values": {"band_gap_eV": 3.87, "gap_type": "indirect", "valence_top_at": "zone-boundary point k = (0.5, 0, 0.5)", "conduction_bottom_at": "Γ", "least_direct_gap_eV": 4.71, "least_direct_gap_at": "zone-boundary point k = (0.5, 0, 0.5)", "numerical_error_eV": 0.25, "quasiparticle_weight_at_valence_top": 0.76, "quasiparticle_weight_at_conduction_bottom": 0.78, "gap_between_the_same_states_in_r²SCAN_eV": 2.52, "gap_between_the_same_states_with_bare_exchange_eV": 10.9, "band_gap_with_spin_orbit_eV": 3.85, "least_direct_gap_with_spin_orbit_eV": 4.68}, "measured": ["Measured: optical gap 3.8 eV (powder, diffuse reflectance)."], "ground_state": {"method": "r²SCAN", "program": "dft", "energy_above_hull_meV_per_atom": 0, "band_gap_eV": 2.52, "magnetic_order": "none"}, "notes_on_the_results": {"notes": ["On 128 k-points, with the screening and the empty bands cut off at 100 eV, G₀W₀'s gap is an unconverged 3.60 eV between the final edge states. Extrapolating the mesh, from 50 and 128 points, changes that by −0.01 eV. The DFT code's own correction for the incomplete basis, taken from two further runs on that finer mesh, one without it and one with it and with the program's own choice of bands and screening cutoff, changes it by +0.28 eV. The numerical error is about ±0.25 eV, mostly from the basis. The basis's share of that error isn't measured for this crystal, but is taken as 40% of the correction, and at least 0.25 eV.", "The compact d levels of Ag converge very slowly with the basis in GW, so where they form a band edge, the gap rests on the DFT code's correction for that basis, and may be off by a few tenths of an eV.", "Spin–orbit coupling changes r²SCAN's gap by under 0.02 eV.", "As is usual, this G₀W₀ takes only the self-energy's diagonal, and linearises the quasiparticle equation. The weights Z are from the runs without the basis correction.", "The DFT code gives the quasiparticle levels and their correction for the basis, and our own scripts extrapolate them in k-points and interpolate them onto a denser mesh of k-points."]}, "run_times": {"this_property": ["G₀W₀@r²SCAN quasiparticle energies with their ground state, 2 runs (4 atoms, 146 bands, 100 eV screening cutoff): 10 s (50 k-points) and 14 s (128 k-points) on 4 vCPUs (AMD EPYC).", "r²SCAN single point with band energies (4 atoms, 196 k-points, bands at 24 k-points): 4 s on 4 vCPUs (AMD EPYC).", "G₀W₀@r²SCAN quasiparticle energies without the basis correction, with their ground state (4 atoms, 128 k-points, 146 bands, 100 eV screening cutoff): 27 s on 4 vCPUs (Intel Xeon).", "G₀W₀@r²SCAN quasiparticle energies with the basis correction, with their ground state (4 atoms, 128 k-points, 118 bands, 100 eV screening cutoff): 27 s on 4 vCPUs (Intel Xeon).", "r²SCAN+SOC single point with band energies (4 atoms, 196 k-points, with a search for the band edges over many further k-points): 10 s on 4 vCPUs (AMD EPYC).", "Together these used 6.1 vCPU-minutes."]}}